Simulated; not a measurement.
{"formula": "SrPt3O6", "space_group": "Cmmm", "property": "effective masses", "method": {"name": "r²SCAN without spin–orbit coupling or phonons, as the bare bands' conductivity masses, averaged over each edge's carriers at 300 K", "program": "The DFT code and BoltzTraP2 26.3.1"}, "notes": ["A carrier's mass is the harmonic mean over directions.", "The distance to the next band is the least at one k-point, among the states within 0.1 eV of the edge.", "Spin–orbit coupling on its heavy atoms can change the masses markedly.", "Coordinates of k are in the reciprocal axes of the conventional cell."], "caution": "Some of these results are doubtful; see the notes after them.", "values": {"electron_mass_mₑ": 1.9, "electron_masses_by_direction_mₑ": {"along c": 1.5, "along a": 1.9, "along b": 2.9}, "electron_density_of_states_mass_mₑ": 2.3, "effective_density_of_conduction_states_at_300_K_per_cm3": 8.5e+19, "conduction_bottom_at": "zone-boundary point k = (0, 1, 0.5)", "distance_to_the_next_conduction_band_eV": 0.23, "hole_mass_mₑ": 0.95, "hole_masses_by_direction_mₑ": {"along c": 0.33, "along b": 12, "along a": 24}, "hole_density_of_states_mass_mₑ": 4.5, "effective_density_of_valence_states_at_300_K_per_cm3": 2.4e+20, "valence_top_at": "zone-boundary point k = (0, 1, 0.5)", "distance_to_the_next_valence_band_eV": 0.22}, "structure": {"cell": {"a": 7.333, "b": 10.387, "c": 3.245}, "sites": [["Sr", "2a", 0, 0, 0], ["Pt", "2b", 0.5, 0, 0], ["Pt", "4f", 0.25, 0.25, 0.5], ["O", "4j", 0, 0.1721, 0.5], ["O", "8p", 0.2008, 0.3679, 0]], "relaxed_in": "r²SCAN", "starting_structure": "a calculated one, made by putting other elements into a structure from the Materials Project or the Crystallography Open Database and relaxing it with the learned potential PET-OMat"}, "ground_state": {"method": "r²SCAN", "program": "dft", "energy_above_hull_meV_per_atom": 27, "magnetic_order": "none"}, "notes_on_the_results": {"notes": ["The gap of these bands, 0.12 eV, is well under HSE06's with spin–orbit coupling, 0.88, so their edges may be other states than the real ones, or have other shapes.", "The remaining notes are on the crystal's structure and ground state.", "In r²SCAN, a gap as narrow as this crystal's is often half the real one, or less."], "on_the_method": {"known_error": "These bands' gap is far from HSE06's, which our tests don't cover, and a light band's mass can then be off by a factor of two or more."}}, "run_times": {"this_property": ["r²SCAN single point with band energies, 2 runs (10 atoms, 168 k-points): 11 s (bands at 110 k-points) and 13 s (bands at 80 k-points) on 4 vCPUs (AMD EPYC).", "r²SCAN single point with band energies, 4 runs (10 atoms, 168 k-points): from 8 s (bands at 257 k-points) to 9 s (bands at 320 k-points) on 16 vCPUs (AMD EPYC), summing to 34 s.", "BoltzTraP2, band interpolation and Boltzmann transport (10 atoms, 4 bands, 691 irreducible k-points): 34 s on 4 vCPUs (AMD EPYC).", "Together these used 13 vCPU-minutes."]}}